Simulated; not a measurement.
{"formula": "ScAu6Zn8", "space_group": "R-3", "property": "optical response and colour of a metal", "method": {"name": "r²SCAN", "program": "dft", "known_error": "In our tests on 21 metals, its reflectance near 633 nm missed the measured one by 4 percentage points in the median, but by 19 to 28 in copper, TiN and AuAl₂, and in an earlier test by 38 in VN."}, "notes": ["The spectrum is that of independent particles, without local fields or spin–orbit coupling. The free electrons' damping isn't calculated, but taken as 0.1 eV. The transitions between bands are smeared by 0.1 eV, and their lifetimes, which would smooth peaks and dips, are left out.", "A reflectance is a flat surface's at normal incidence, and the colour is that of its mirror reflection in daylight. They and ε are means over polarisations. The film is free-standing and has that mean ε, and the sunlight is AM1.5G. The sphere is far smaller than the wavelength, and a value for a range is a mean over photon energy. The dip is the lowest clear local minimum from 390 to 750 nm, and its place is only rough.", "r²SCAN puts the filled d bands of Au too high, so any transitions from them begin too low, in a true metal by some tenths of an eV.", "The lowest plasmon is taken as the first energy at which ε₁ rises through zero with an ε₂ under 2, or under 5 if that zero is sharp. The strongest peak of energy loss can lie far higher. Over 8 eV ε₁ often grazes zero, so the plasmon can be many eV wide, and another zero could have counted. Its energy hasn't been tested against measurement."], "values": {"unscreened_plasma_energy_of_free_electrons_eV": 4.38, "least_unscreened_plasma_energy_over_polarisations_eV": 4.14, "polarisation_of_plasmon_and_onset": "none, as they are those of the mean ε", "lowest_plasmon_eV": 11.13, "interband_onset_eV": null, "reflectance_percent": {"450 nm": 64, "550 nm": 59, "633 nm": 56, "650 nm": 56}, "permittivity_at_633_nm": {"ε1": -0.63, "ε2": 23}, "dip_in_reflectance": {"wavelength_nm": 650, "reflectance_percent": 56}, "interband_ε2": {"0.5 eV": 88, "0.75 eV": 51, "1 eV": 35, "1.25 eV": 28, "1.5 eV": 23, "2 eV": 23, "3 eV": 13, "5 eV": 4.8}, "plasmonic_quality_−ε1/ε2_at_633_nm": 0.03, "colour_CIELAB": {"L*": 82, "a*": -1, "b*": -3, "C*": 4}, "sunlight_absorbed_by_an_opaque_piece_percent": 35, "daylight_through_a_10_nm_film_percent": 18, "width_of_hyperbolic_range_eV": 0.0, "absorption_of_a_small_sphere_in_water_um2_per_um3": {"400 to 700 nm": 13, "700 to 1350 nm": 5.2}, "mean_interband_ε2_from_800_to_2500_nm": 40}, "structure": {"cell": {"a": 7.587, "c": 15.97}, "sites": [["Sc", "3a", 0, 0, 0], ["Au", "18f", 0.0017, 0.3448, 0.0553], ["Zn", "6c", 0, 0, 0.3332], ["Zn", "18f", 0.0004, 0.3222, 0.8811]], "relaxed_in": "r²SCAN", "starting_structure": "a calculated one from the Alexandria database"}, "ground_state": {"method": "r²SCAN", "program": "dft", "energy_above_hull_meV_per_atom": 55, "magnetic_order": "none"}, "notes_on_the_results": {"notes": ["The free electrons' plasma energy is 4.38 eV (4.5 across c and 4.1 along c). With the transitions between bands, the lowest plasmon lies at 11.13 eV, where the mean ε₁ rises through zero and ε₂, with the free electrons' part, is 1.6.", "The mean ε₂ of the transitions between bands is already over 1 at 0.3 eV, the lowest energy that is looked at, so no onset is given. A clear window, in which it stays under 1 just above the plasmon, is looked for only where the plasmon lies under 5 eV.", "At 633 nm, by axis, ε is −1.3 + 21i across c and 0.65 + 26i along c.", "The absorption of a small sphere of it in water has no strong, clear peak between 0.5 and 5 eV, but rises to 98 μm² per μm³ by 5 eV. The sphere's plasmon needs ε₁ near −3.5 and a small ε₂.", "From 1.93 eV to 2.02 eV, ε₁ is negative for one polarisation and positive for another. But to count as hyperbolic it has to be larger in size than ε₂ in both, and no such range is 0.05 eV wide. Within that stretch it comes nearest at 1.96 eV, where ε is −1.3 + 21i across c and 0.68 + 26i along c."]}, "run_times": {"this_property": ["r²SCAN single point with independent-particle optics (15 atoms, 324 k-points, 195 bands, k·p interpolation between the k-points): 68 s on 16 vCPUs (Intel Xeon)."]}}